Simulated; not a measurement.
{"material": "amorphous Ta₀.₇In₀.₃O₂.₂ on 4H-SiC", "family": "amorphous insulators on GaN and silicon carbide", "design": {"channel": "4H-SiC", "host": "Ta", "guest": "In", "share": 0.3, "nitrogen": 0}, "what": "one periodic stack of amorphous Ta₀.₇In₀.₃O₂.₂ and 4H-SiC(0001), with two interfaces", "formula": "In9Ta21C120H24O78Si120", "method": "Quenched from the melt with the learned potential PET-MAD, and partly relaxed in r²SCAN with the channel's inner planes held. The barriers use this stack's line-up, HSE06 edges for the channel, and dielectric-dependent PBE0 edges for the vibrating glass. The channel is two mirrored halves, whose backs are capped with hydrogen and face each other across a gap.", "check_against_measurements": {"summary": "Barriers for holes were compared with 18 photoemission values from three groups, mostly of simple oxides on GaN. A change of insulator within one group's values was 0.63 eV off, against 1.03 eV for predicting no change, but among the metal oxides alone it was hardly better than predicting no change. Barriers for electrons failed the same check (1.6 eV off, no better than no change), and oxynitrides, the interface's own dipole and the other properties are unchecked.", "properties": {"barrier for holes": {"bar": "missed, with an error in a change of 0.63 eV, where 0.5 was allowed and predicting no change gives 1.03", "least_change_taken_as_resolved": "0.65 eV"}}, "failed": {"barrier for electrons": "an error in a change of 1.63 eV, against a bar of 0.50 and 1.60 for predicting no change"}}, "known_limit": "Against 12 measured cases on GaN and SiC, ten of this method's conduction edges were within about 0.8 eV, as often high as low. MgO's was about 3 eV too low, and that of an oxide of Al and Ti 1.5 eV too high. So a change in the barrier for electrons between insulators was no better than predicting none.", "caveats": ["By our own rule, a cell is partly crystallised if its cations' strongest Bragg peak is over half a perfect crystal's. Glassy ones have 0.15 to 0.4 of it, and some lie between.", "The hybrid's gaps of these glasses can miss those of real films by about 2 eV either way. Silica's is 9.9 eV against a measured 8.9 (Afanas'ev and Stesmans, 2000), and MgO's barriers on GaN are 2.3 eV for holes and 0.1 for electrons, against a measured 1.2 and 2.8 (Supardan and colleagues, 2019)."], "quench_ps": 13.8, "partly_crystallised": false, "strongest_bragg_peak_of_the_cations": 0.372, "barriers_ev": {"electrons": -0.213, "holes": 2.488}, "r2scan_gap_at_one_k_point_ev": 2.216, "largest_force_left_ev_angstrom": 0.085, "structure_from_learned_potential": {"lattice_angstrom": [[9.228, 5.328, 0.0], [-9.228, 5.328, 0.0], [0.0, 0.0, 45.381]], "sites_fractional": [["Si", 0.9983, 0.5077, 0.6033], ["Si", 0.1622, 0.8349, 0.603], ["Si", 0.9924, 0.9982, 0.6028], ["Si", 0.1611, 0.3319, 0.6042], ["Si", 0.3294, 0.6757, 0.6058], ["Si", 0.3318, 0.1704, 0.6044], ["Si", 0.499, 0.5035, 0.605], ["Si", 0.663, 0.8344, 0.6017], ["Si", 0.4978, 0.0025, 0.6031], ["Si", 0.6639, 0.3337, 0.6055], ["Si", 0.8278, 0.6665, 0.603], ["Si", 0.8313, 0.1697, 0.6043], ["C", 0.1647, 0.6707, 0.5892], ["C", 0.3301, 0.0021, 0.5901], ["C", 0.1619, 0.1662, 0.5901], ["C", 0.3293, 0.503, 0.5923], ["C", 0.4972, 0.8355, 0.5896], ["C", 0.4989, 0.3364, 0.5905], ["C", 0.6634, 0.6671, 0.5893], ["C", 0.8299, 0.0034, 0.5892], ["C", 0.6655, 0.1685, 0.5904], ["C", 0.829, 0.5009, 0.5899], ["C", 0.9956, 0.8335, 0.5897], ["C", 0.9978, 0.3371, 0.5908], ["Si", 0.1667, 0.6673, 0.5483], ["Si", 0.3328, 0.0004, 0.5485], ["Si", 0.1661, 0.1667, 0.5485], ["Si", 0.3324, 0.5006, 0.5495], ["Si", 0.4991, 0.8334, 0.5484], ["Si", 0.5001, 0.334, 0.549], ["Si", 0.6658, 0.6659, 0.5482], ["Si", 0.8328, 0.001, 0.548], ["Si", 0.6666, 0.167, 0.5487], ["Si", 0.8322, 0.4999, 0.5485], ["Si", 0.9994, 0.8333, 0.5482], ["Si", 0.9998, 0.334, 0.5487], ["C", 0.1667, 0.5, 0.5346], ["C", 0.3333, 0.8333, 0.5346], ["C", 0.1667, 1.0, 0.5346], ["C", 0.3333, 0.3333, 0.5346], ["C", 0.5, 0.6667, 0.5346], ["C", 0.5, 0.1667, 0.5346], ["C", 0.6667, 0.5, 0.5346], ["C", 0.8333, 0.8333, 0.5346], ["C", 0.6667, 1.0, 0.5346], ["C", 0.8333, 0.3333, 0.5346], ["C", 0.0, 0.6667, 0.5346], ["C", 0.0, 0.1667, 0.5346], ["Si", 0.1667, 0.5, 0.4929], ["Si", 0.3333, 0.8333, 0.4929], ["Si", 0.1667, 1.0, 0.4929], ["Si", 0.3333, 0.3333, 0.4929], ["Si", 0.5, 0.6667, 0.4929], ["Si", 0.5, 0.1667, 0.4929], ["Si", 0.6667, 0.5, 0.4929], ["Si", 0.8333, 0.8333, 0.4929], ["Si", 0.6667, 1.0, 0.4929], ["Si", 0.8333, 0.3333, 0.4929], ["Si", 0.0, 0.6667, 0.4929], ["Si", 0.0, 0.1667, 0.4929], ["C", 0.1667, 0.6667, 0.479], ["C", 0.3333, 0.0, 0.479], ["C", 0.1667, 0.1667, 0.479], ["C", 0.3333, 0.5, 0.479], ["C", 0.5, 0.8333, 0.479], ["C", 0.5, 0.3333, 0.479], ["C", 0.6667, 0.6667, 0.479], ["C", 0.8333, 0.0, 0.479], ["C", 0.6667, 0.1667, 0.479], ["C", 0.8333, 0.5, 0.479], ["C", 0.0, 0.8333, 0.479], ["C", 0.0, 0.3333, 0.479], ["Si", 0.1667, 0.6667, 0.4374], ["Si", 0.3333, 0.0, 0.4374], ["Si", 0.1667, 0.1667, 0.4374], ["Si", 0.3333, 0.5, 0.4374], ["Si", 0.5, 0.8333, 0.4374], ["Si", 0.5, 0.3333, 0.4374], ["Si", 0.6667, 0.6667, 0.4374], ["Si", 0.8333, 0.0, 0.4374], ["Si", 0.6667, 0.1667, 0.4374], ["Si", 0.8333, 0.5, 0.4374], ["Si", 0.0, 0.8333, 0.4374], ["Si", 0.0, 0.3333, 0.4374], ["C", 1.0, 0.5, 0.4237], ["C", 0.1667, 0.8333, 0.4237], ["C", 0.0, 0.0, 0.4237], ["C", 0.1667, 0.3333, 0.4237], ["C", 0.3333, 0.6667, 0.4237], ["C", 0.3333, 0.1667, 0.4237], ["C", 0.5, 0.5, 0.4237], ["C", 0.6667, 0.8333, 0.4237], ["C", 0.5, 1.0, 0.4237], ["C", 0.6667, 0.3333, 0.4237], ["C", 0.8333, 0.6667, 0.4237], ["C", 0.8333, 0.1667, 0.4237], ["Si", 1.0, 0.5, 0.3819], ["Si", 0.1667, 0.8333, 0.3819], ["Si", 0.0, 0.0, 0.3819], ["Si", 0.1667, 0.3333, 0.3819], ["Si", 0.3333, 0.6667, 0.3819], ["Si", 0.3333, 0.1667, 0.3819], ["Si", 0.5, 0.5, 0.3819], ["Si", 0.6667, 0.8333, 0.3819], ["Si", 0.5, 1.0, 0.3819], ["Si", 0.6667, 0.3333, 0.3819], ["Si", 0.8333, 0.6667, 0.3819], ["Si", 0.8333, 0.1667, 0.3819], ["C", 0.1667, 0.6667, 0.368], ["C", 0.3333, 0.0, 0.368], ["C", 0.1667, 0.1667, 0.368], ["C", 0.3333, 0.5, 0.368], ["C", 0.5, 0.8333, 0.368], ["C", 0.5, 0.3333, 0.368], ["C", 0.6667, 0.6667, 0.368], ["C", 0.8333, 0.0, 0.368], ["C", 0.6667, 0.1667, 0.368], ["C", 0.8333, 0.5, 0.368], ["C", 0.0, 0.8333, 0.368], ["C", 0.0, 0.3333, 0.368], ["H", 0.1667, 0.6667, 0.3445], ["H", 0.3333, 0.0, 0.3445], ["H", 0.1667, 0.1667, 0.3445], ["H", 0.3333, 0.5, 0.3445], ["H", 0.5, 0.8333, 0.3445], ["H", 0.5, 0.3333, 0.3445], ["H", 0.6667, 0.6667, 0.3445], ["H", 0.8333, 0.0, 0.3445], ["H", 0.6667, 0.1667, 0.3445], ["H", 0.8333, 0.5, 0.3445], ["H", 0.0, 0.8333, 0.3445], ["H", 0.0, 0.3333, 0.3445], ["Si", 0.0063, 0.5032, 0.0006], ["Si", 0.173, 0.8324, 0.003], ["Si", 0.003, 0.9983, 0.999], ["Si", 0.1722, 0.3365, 0.9978], ["Si", 0.3409, 0.6716, 0.9994], ["Si", 0.3293, 0.1585, 0.9985], ["Si", 0.5047, 0.5035, 0.9986], ["Si", 0.669, 0.8369, 0.0002], ["Si", 0.504, 0.0027, 0.0017], ["Si", 0.6693, 0.3329, 0.9999], ["Si", 0.837, 0.667, 0.9993], ["Si", 0.8356, 0.1725, 0.9989], ["C", 0.1723, 0.6661, 0.0147], ["C", 0.3373, 0.0012, 0.0152], ["C", 0.1674, 0.1668, 0.0126], ["C", 0.3379, 0.5026, 0.0129], ["C", 0.5038, 0.8359, 0.0147], ["C", 0.4991, 0.3318, 0.0116], ["C", 0.6704, 0.6689, 0.0134], ["C", 0.8378, 0.0037, 0.0122], ["C", 0.6698, 0.1687, 0.0146], ["C", 0.8367, 0.5005, 0.0134], ["C", 0.0032, 0.8334, 0.0141], ["C", 0.0046, 0.3353, 0.013], ["Si", 0.1677, 0.6661, 0.0559], ["Si", 0.3342, 0.0009, 0.0561], ["Si", 0.1667, 0.1668, 0.0547], ["Si", 0.3341, 0.5004, 0.0548], ["Si", 0.5004, 0.8334, 0.0558], ["Si", 0.4992, 0.3328, 0.0545], ["Si", 0.667, 0.6669, 0.0551], ["Si", 0.8345, 0.001, 0.0548], ["Si", 0.6674, 0.1672, 0.0557], ["Si", 0.8338, 0.5, 0.0552], ["Si", 0.0001, 0.8334, 0.0555], ["Si", 0.0008, 0.3334, 0.0549], ["C", 0.1667, 0.5, 0.0692], ["C", 0.3333, 0.8333, 0.0692], ["C", 0.1667, 1.0, 0.0692], ["C", 0.3333, 0.3333, 0.0692], ["C", 0.5, 0.6667, 0.0692], ["C", 0.5, 0.1667, 0.0692], ["C", 0.6667, 0.5, 0.0692], ["C", 0.8333, 0.8333, 0.0692], ["C", 0.6667, 1.0, 0.0692], ["C", 0.8333, 0.3333, 0.0692], ["C", 0.0, 0.6667, 0.0692], ["C", 0.0, 0.1667, 0.0692], ["Si", 0.1667, 0.5, 0.111], ["Si", 0.3333, 0.8333, 0.111], ["Si", 0.1667, 1.0, 0.111], ["Si", 0.3333, 0.3333, 0.111], ["Si", 0.5, 0.6667, 0.111], ["Si", 0.5, 0.1667, 0.111], ["Si", 0.6667, 0.5, 0.111], ["Si", 0.8333, 0.8333, 0.111], ["Si", 0.6667, 1.0, 0.111], ["Si", 0.8333, 0.3333, 0.111], ["Si", 0.0, 0.6667, 0.111], ["Si", 0.0, 0.1667, 0.111], ["C", 0.1667, 0.6667, 0.1249], ["C", 0.3333, 0.0, 0.1249], ["C", 0.1667, 0.1667, 0.1249], ["C", 0.3333, 0.5, 0.1249], ["C", 0.5, 0.8333, 0.1249], ["C", 0.5, 0.3333, 0.1249], ["C", 0.6667, 0.6667, 0.1249], ["C", 0.8333, 0.0, 0.1249], ["C", 0.6667, 0.1667, 0.1249], ["C", 0.8333, 0.5, 0.1249], ["C", 0.0, 0.8333, 0.1249], ["C", 0.0, 0.3333, 0.1249], ["Si", 0.1667, 0.6667, 0.1665], ["Si", 0.3333, 0.0, 0.1665], ["Si", 0.1667, 0.1667, 0.1665], ["Si", 0.3333, 0.5, 0.1665], ["Si", 0.5, 0.8333, 0.1665], ["Si", 0.5, 0.3333, 0.1665], ["Si", 0.6667, 0.6667, 0.1665], ["Si", 0.8333, 0.0, 0.1665], ["Si", 0.6667, 0.1667, 0.1665], ["Si", 0.8333, 0.5, 0.1665], ["Si", 0.0, 0.8333, 0.1665], ["Si", 0.0, 0.3333, 0.1665], ["C", 1.0, 0.5, 0.1802], ["C", 0.1667, 0.8333, 0.1802], ["C", 0.0, 0.0, 0.1802], ["C", 0.1667, 0.3333, 0.1802], ["C", 0.3333, 0.6667, 0.1802], ["C", 0.3333, 0.1667, 0.1802], ["C", 0.5, 0.5, 0.1802], ["C", 0.6667, 0.8333, 0.1802], ["C", 0.5, 1.0, 0.1802], ["C", 0.6667, 0.3333, 0.1802], ["C", 0.8333, 0.6667, 0.1802], ["C", 0.8333, 0.1667, 0.1802], ["Si", 1.0, 0.5, 0.2219], ["Si", 0.1667, 0.8333, 0.2219], ["Si", 0.0, 0.0, 0.2219], ["Si", 0.1667, 0.3333, 0.2219], ["Si", 0.3333, 0.6667, 0.2219], ["Si", 0.3333, 0.1667, 0.2219], ["Si", 0.5, 0.5, 0.2219], ["Si", 0.6667, 0.8333, 0.2219], ["Si", 0.5, 1.0, 0.2219], ["Si", 0.6667, 0.3333, 0.2219], ["Si", 0.8333, 0.6667, 0.2219], ["Si", 0.8333, 0.1667, 0.2219], ["C", 0.1667, 0.6667, 0.2358], ["C", 0.3333, 0.0, 0.2358], ["C", 0.1667, 0.1667, 0.2358], ["C", 0.3333, 0.5, 0.2358], ["C", 0.5, 0.8333, 0.2358], ["C", 0.5, 0.3333, 0.2358], ["C", 0.6667, 0.6667, 0.2358], ["C", 0.8333, 0.0, 0.2358], ["C", 0.6667, 0.1667, 0.2358], ["C", 0.8333, 0.5, 0.2358], ["C", 0.0, 0.8333, 0.2358], ["C", 0.0, 0.3333, 0.2358], ["H", 0.1667, 0.6667, 0.2594], ["H", 0.3333, 0.0, 0.2594], ["H", 0.1667, 0.1667, 0.2594], ["H", 0.3333, 0.5, 0.2594], ["H", 0.5, 0.8333, 0.2594], ["H", 0.5, 0.3333, 0.2594], ["H", 0.6667, 0.6667, 0.2594], ["H", 0.8333, 0.0, 0.2594], ["H", 0.6667, 0.1667, 0.2594], ["H", 0.8333, 0.5, 0.2594], ["H", 0.0, 0.8333, 0.2594], ["H", 0.0, 0.3333, 0.2594], ["O", 0.2, 0.5479, 0.9085], ["O", 0.5792, 0.859, 0.8577], ["O", 0.0688, 0.8938, 0.8539], ["In", 0.4861, 0.7673, 0.7862], ["Ta", 0.3309, 0.8805, 0.6653], ["Ta", 0.2515, 0.7395, 0.7331], ["O", 0.405, 0.8108, 0.6962], ["O", 0.5604, 0.9982, 0.8065], ["In", 0.3382, 0.4911, 0.9346], ["In", 0.6954, 0.6947, 0.9385], ["Ta", 0.7686, 0.7968, 0.6691], ["O", 0.5026, 0.5681, 0.7787], ["O", 0.375, 0.8546, 0.9102], ["O", 0.8513, 0.8146, 0.9071], ["O", 0.5049, 0.5125, 0.6409], ["O", 0.0288, 0.9616, 0.7938], ["O", 0.5134, 0.6985, 0.9149], ["O", 0.3252, 0.7101, 0.6403], ["O", 0.643, 0.0841, 0.6958], ["Ta", 0.8898, 0.997, 0.7679], ["Ta", 0.5775, 0.1902, 0.8206], ["O", 0.7523, 0.6726, 0.8478], ["O", 0.821, 0.9829, 0.6862], ["In", 0.2404, 0.0836, 0.7209], ["In", 0.0623, 0.3153, 0.7963], ["Ta", 0.9941, 0.1439, 0.6673], ["O", 0.8458, 0.1761, 0.6409], ["O", 0.6621, 0.8419, 0.9639], ["O", 0.7375, 0.9793, 0.7441], ["O", 0.825, 0.19, 0.9634], ["O", 0.2372, 0.0524, 0.9076], ["O", 0.2572, 0.1679, 0.8572], ["Ta", 0.402, 0.2207, 0.8898], ["Ta", 0.5113, 0.8695, 0.9362], ["Ta", 0.7131, 0.2266, 0.9332], ["O", 0.1476, 0.3054, 0.641], ["O", 0.5332, 0.369, 0.8059], ["O", 0.3626, 0.0744, 0.8116], ["Ta", 0.9768, 0.651, 0.6692], ["In", 0.3757, 0.7232, 0.8757], ["O", 0.3587, 0.6892, 0.9633], ["O", 0.8385, 0.6662, 0.9636], ["O", 0.1869, 0.8327, 0.9672], ["O", 0.1548, 0.8322, 0.6399], ["O", 0.3737, 0.2387, 0.7507], ["O", 0.1918, 0.8943, 0.7446], ["O", 0.0456, 0.1409, 0.7455], ["O", 0.8749, 0.9986, 0.8538], ["O", 0.5474, 0.2107, 0.9135], ["Ta", 0.1871, 0.0452, 0.8252], ["O", 0.0254, 0.5213, 0.9642], ["O", 0.2128, 0.2342, 0.8059], ["O", 0.1219, 0.11, 0.6878], ["O", 0.509, 0.0023, 0.9655], ["O", 0.4676, 0.8428, 0.7444], ["O", 0.8687, 0.3948, 0.9134], ["Ta", 0.0137, 0.7816, 0.7697], ["O", 0.7194, 0.1696, 0.8452], ["O", 0.9687, 0.3468, 0.7546], ["O", 0.8295, 0.6757, 0.6397], ["O", 0.2975, 0.1134, 0.9634], ["O", 0.7175, 0.3655, 0.7353], ["O", 0.5148, 0.5183, 0.9622], ["O", 0.4013, 0.3813, 0.9032], ["Ta", 0.7101, 0.9972, 0.8329], ["O", 0.6681, 0.8257, 0.6373], ["O", 0.6185, 0.7363, 0.6963], ["O", 0.1808, 0.3449, 0.9623], ["Ta", 0.1456, 0.9457, 0.9413], ["O", 0.8867, 0.8299, 0.7498], ["O", 0.3584, 0.661, 0.8248], ["O", 0.5293, 0.2474, 0.8566], ["O", 0.4857, 0.0007, 0.6391], ["O", 0.8409, 0.6029, 0.7842], ["Ta", 0.1309, 0.3547, 0.7271], ["O", 0.2882, 0.3647, 0.7056], ["O", 0.1814, 0.6963, 0.8585], ["O", 0.9842, 0.2784, 0.6946], ["O", 0.7292, 0.3044, 0.7943], ["O", 0.6675, 0.3293, 0.6408], ["O", 0.1986, 0.5529, 0.7207], ["O", 0.0621, 0.7434, 0.9187], ["Ta", 0.8465, 0.4297, 0.7629], ["O", 0.8829, 0.1151, 0.8004], ["O", 0.3304, 0.1756, 0.6398], ["O", 0.9659, 0.9876, 0.6389], ["In", 0.7632, 0.2753, 0.6739], ["O", 0.2352, 0.4062, 0.7653], ["O", 0.0233, 0.6291, 0.7476], ["Ta", 0.6123, 0.9124, 0.711], ["In", 0.6759, 0.6153, 0.8062], ["O", 0.2603, 0.6966, 0.7749], ["O", 0.8682, 0.4849, 0.6889], ["Ta", 0.18, 0.6616, 0.8188], ["O", 0.6737, 0.3253, 0.964], ["O", 0.7063, 0.8433, 0.7996], ["O", 0.0305, 0.4728, 0.8134], ["O", 0.0106, 0.9799, 0.9621], ["O", 0.9977, 0.5313, 0.6386], ["O", 0.9122, 0.7722, 0.6887], ["O", 0.6682, 0.0373, 0.9184], ["In", 0.3496, 0.3444, 0.6642], ["Ta", 0.0462, 0.5648, 0.9245], ["O", 0.1227, 0.7991, 0.8056], ["Ta", 0.3818, 0.3538, 0.7811], ["Ta", 0.8837, 0.8389, 0.8672], ["O", 0.3405, 0.0268, 0.689], ["O", 0.1501, 0.7373, 0.6922]]}, "structure_after_r2scan": {"lattice_angstrom": [[9.228, 5.328, 0.0], [-9.228, 5.328, 0.0], [0.0, 0.0, 45.381]], "sites_fractional": [["Si", 0.998, 0.5041, 0.6031], ["Si", 0.1622, 0.832, 0.6029], ["Si", 0.9926, 0.9953, 0.6026], ["Si", 0.1616, 0.3293, 0.6041], ["Si", 0.3296, 0.6718, 0.6054], ["Si", 0.3317, 0.1674, 0.6043], ["Si", 0.4996, 0.5012, 0.6049], ["Si", 0.6632, 0.8317, 0.6017], ["Si", 0.4979, 0.9997, 0.603], ["Si", 0.6632, 0.331, 0.6053], ["Si", 0.8283, 0.6636, 0.6026], ["Si", 0.8314, 0.1668, 0.604], ["C", 0.1644, 0.6676, 0.5892], ["C", 0.3302, 0.9996, 0.5902], ["C", 0.1621, 0.1637, 0.5901], ["C", 0.3295, 0.5004, 0.5924], ["C", 0.4975, 0.833, 0.5897], ["C", 0.4985, 0.334, 0.5905], ["C", 0.6638, 0.6651, 0.5893], ["C", 0.83, 0.0008, 0.5893], ["C", 0.6653, 0.166, 0.5906], ["C", 0.8289, 0.498, 0.5899], ["C", 0.9961, 0.8313, 0.5898], ["C", 0.9981, 0.3347, 0.5909], ["Si", 0.1666, 0.6668, 0.5482], ["Si", 0.3327, 1.0, 0.5485], ["Si", 0.166, 0.1661, 0.5485], ["Si", 0.3324, 0.5, 0.5493], ["Si", 0.4992, 0.833, 0.5483], ["Si", 0.5001, 0.3336, 0.5489], ["Si", 0.6659, 0.6655, 0.5481], ["Si", 0.8327, 0.0006, 0.548], ["Si", 0.6666, 0.1665, 0.5487], ["Si", 0.8321, 0.4994, 0.5484], ["Si", 0.9995, 0.8329, 0.5481], ["Si", 0.9998, 0.3336, 0.5487], ["C", 0.1667, 0.5, 0.5346], ["C", 0.3333, 0.8333, 0.5346], ["C", 0.1667, 1.0, 0.5346], ["C", 0.3333, 0.3333, 0.5346], ["C", 0.5, 0.6667, 0.5346], ["C", 0.5, 0.1667, 0.5346], ["C", 0.6667, 0.5, 0.5346], ["C", 0.8333, 0.8333, 0.5346], ["C", 0.6667, 1.0, 0.5346], ["C", 0.8333, 0.3333, 0.5346], ["C", 0.0, 0.6667, 0.5346], ["C", 0.0, 0.1667, 0.5346], ["Si", 0.1667, 0.5, 0.4929], ["Si", 0.3333, 0.8333, 0.4929], ["Si", 0.1667, 1.0, 0.4929], ["Si", 0.3333, 0.3333, 0.4929], ["Si", 0.5, 0.6667, 0.4929], ["Si", 0.5, 0.1667, 0.4929], ["Si", 0.6667, 0.5, 0.4929], ["Si", 0.8333, 0.8333, 0.4929], ["Si", 0.6667, 1.0, 0.4929], ["Si", 0.8333, 0.3333, 0.4929], ["Si", 0.0, 0.6667, 0.4929], ["Si", 0.0, 0.1667, 0.4929], ["C", 0.1667, 0.6667, 0.479], ["C", 0.3333, 0.0, 0.479], ["C", 0.1667, 0.1667, 0.479], ["C", 0.3333, 0.5, 0.479], ["C", 0.5, 0.8333, 0.479], ["C", 0.5, 0.3333, 0.479], ["C", 0.6667, 0.6667, 0.479], ["C", 0.8333, 0.0, 0.479], ["C", 0.6667, 0.1667, 0.479], ["C", 0.8333, 0.5, 0.479], ["C", 0.0, 0.8333, 0.479], ["C", 0.0, 0.3333, 0.479], ["Si", 0.1667, 0.6667, 0.4374], ["Si", 0.3333, 0.0, 0.4374], ["Si", 0.1667, 0.1667, 0.4374], ["Si", 0.3333, 0.5, 0.4374], ["Si", 0.5, 0.8333, 0.4374], ["Si", 0.5, 0.3333, 0.4374], ["Si", 0.6667, 0.6667, 0.4374], ["Si", 0.8333, 0.0, 0.4374], ["Si", 0.6667, 0.1667, 0.4374], ["Si", 0.8333, 0.5, 0.4374], ["Si", 0.0, 0.8333, 0.4374], ["Si", 0.0, 0.3333, 0.4374], ["C", 1.0, 0.5, 0.4237], ["C", 0.1667, 0.8333, 0.4237], ["C", 0.0, 0.0, 0.4237], ["C", 0.1667, 0.3333, 0.4237], ["C", 0.3333, 0.6667, 0.4237], ["C", 0.3333, 0.1667, 0.4237], ["C", 0.5, 0.5, 0.4237], ["C", 0.6667, 0.8333, 0.4237], ["C", 0.5, 1.0, 0.4237], ["C", 0.6667, 0.3333, 0.4237], ["C", 0.8333, 0.6667, 0.4237], ["C", 0.8333, 0.1667, 0.4237], ["Si", 1.0, 0.5, 0.3819], ["Si", 0.1667, 0.8333, 0.3819], ["Si", 0.0, 0.0, 0.3819], ["Si", 0.1667, 0.3333, 0.3819], ["Si", 0.3333, 0.6667, 0.3819], ["Si", 0.3333, 0.1667, 0.3819], ["Si", 0.5, 0.5, 0.3819], ["Si", 0.6667, 0.8333, 0.3819], ["Si", 0.5, 1.0, 0.3819], ["Si", 0.6667, 0.3333, 0.3819], ["Si", 0.8333, 0.6667, 0.3819], ["Si", 0.8333, 0.1667, 0.3819], ["C", 0.1667, 0.6667, 0.368], ["C", 0.3333, 0.0, 0.368], ["C", 0.1667, 0.1667, 0.368], ["C", 0.3333, 0.5, 0.368], ["C", 0.5, 0.8333, 0.368], ["C", 0.5, 0.3333, 0.368], ["C", 0.6667, 0.6667, 0.368], ["C", 0.8333, 0.0, 0.368], ["C", 0.6667, 0.1667, 0.368], ["C", 0.8333, 0.5, 0.368], ["C", 0.0, 0.8333, 0.368], ["C", 0.0, 0.3333, 0.368], ["H", 0.1667, 0.6667, 0.3445], ["H", 0.3333, 0.0, 0.3445], ["H", 0.1667, 0.1667, 0.3445], ["H", 0.3333, 0.5, 0.3445], ["H", 0.5, 0.8333, 0.3445], ["H", 0.5, 0.3333, 0.3445], ["H", 0.6667, 0.6667, 0.3445], ["H", 0.8333, 0.0, 0.3445], ["H", 0.6667, 0.1667, 0.3445], ["H", 0.8333, 0.5, 0.3445], ["H", 0.0, 0.8333, 0.3445], ["H", 0.0, 0.3333, 0.3445], ["Si", 0.0055, 0.5022, 0.001], ["Si", 0.1716, 0.8315, 0.0033], ["Si", 0.0021, 0.9977, 0.9995], ["Si", 0.1709, 0.3349, 0.9983], ["Si", 0.3399, 0.6704, 0.9998], ["Si", 0.3284, 0.1579, 0.9991], ["Si", 0.5036, 0.5016, 0.999], ["Si", 0.6684, 0.8352, 0.0005], ["Si", 0.503, 0.0012, 0.0021], ["Si", 0.6687, 0.3318, 0.0001], ["Si", 0.8362, 0.6656, 0.9997], ["Si", 0.8351, 0.1714, 0.9994], ["C", 0.1714, 0.6656, 0.0148], ["C", 0.3366, 0.0001, 0.0152], ["C", 0.1668, 0.1661, 0.013], ["C", 0.337, 0.5014, 0.0131], ["C", 0.5035, 0.835, 0.0148], ["C", 0.4986, 0.3305, 0.0118], ["C", 0.6696, 0.6677, 0.0135], ["C", 0.8368, 0.0025, 0.0124], ["C", 0.6689, 0.1675, 0.0148], ["C", 0.836, 0.4994, 0.0135], ["C", 0.0024, 0.8325, 0.0143], ["C", 0.0039, 0.3345, 0.0132], ["Si", 0.1676, 0.666, 0.056], ["Si", 0.3341, 0.0006, 0.0561], ["Si", 0.1665, 0.1666, 0.0549], ["Si", 0.3339, 0.5002, 0.0549], ["Si", 0.5004, 0.8332, 0.0559], ["Si", 0.499, 0.3323, 0.0547], ["Si", 0.6669, 0.6667, 0.0552], ["Si", 0.8342, 0.0007, 0.0549], ["Si", 0.6672, 0.1669, 0.0558], ["Si", 0.8338, 0.4998, 0.0553], ["Si", 0.9999, 0.8331, 0.0556], ["Si", 0.0007, 0.3333, 0.0551], ["C", 0.1667, 0.5, 0.0692], ["C", 0.3333, 0.8333, 0.0692], ["C", 0.1667, 1.0, 0.0692], ["C", 0.3333, 0.3333, 0.0692], ["C", 0.5, 0.6667, 0.0692], ["C", 0.5, 0.1667, 0.0692], ["C", 0.6667, 0.5, 0.0692], ["C", 0.8333, 0.8333, 0.0692], ["C", 0.6667, 1.0, 0.0692], ["C", 0.8333, 0.3333, 0.0692], ["C", 0.0, 0.6667, 0.0692], ["C", 0.0, 0.1667, 0.0692], ["Si", 0.1667, 0.5, 0.111], ["Si", 0.3333, 0.8333, 0.111], ["Si", 0.1667, 1.0, 0.111], ["Si", 0.3333, 0.3333, 0.111], ["Si", 0.5, 0.6667, 0.111], ["Si", 0.5, 0.1667, 0.111], ["Si", 0.6667, 0.5, 0.111], ["Si", 0.8333, 0.8333, 0.111], ["Si", 0.6667, 1.0, 0.111], ["Si", 0.8333, 0.3333, 0.111], ["Si", 0.0, 0.6667, 0.111], ["Si", 0.0, 0.1667, 0.111], ["C", 0.1667, 0.6667, 0.1249], ["C", 0.3333, 0.0, 0.1249], ["C", 0.1667, 0.1667, 0.1249], ["C", 0.3333, 0.5, 0.1249], ["C", 0.5, 0.8333, 0.1249], ["C", 0.5, 0.3333, 0.1249], ["C", 0.6667, 0.6667, 0.1249], ["C", 0.8333, 0.0, 0.1249], ["C", 0.6667, 0.1667, 0.1249], ["C", 0.8333, 0.5, 0.1249], ["C", 0.0, 0.8333, 0.1249], ["C", 0.0, 0.3333, 0.1249], ["Si", 0.1667, 0.6667, 0.1665], ["Si", 0.3333, 0.0, 0.1665], ["Si", 0.1667, 0.1667, 0.1665], ["Si", 0.3333, 0.5, 0.1665], ["Si", 0.5, 0.8333, 0.1665], ["Si", 0.5, 0.3333, 0.1665], ["Si", 0.6667, 0.6667, 0.1665], ["Si", 0.8333, 0.0, 0.1665], ["Si", 0.6667, 0.1667, 0.1665], ["Si", 0.8333, 0.5, 0.1665], ["Si", 0.0, 0.8333, 0.1665], ["Si", 0.0, 0.3333, 0.1665], ["C", 1.0, 0.5, 0.1802], ["C", 0.1667, 0.8333, 0.1802], ["C", 0.0, 0.0, 0.1802], ["C", 0.1667, 0.3333, 0.1802], ["C", 0.3333, 0.6667, 0.1802], ["C", 0.3333, 0.1667, 0.1802], ["C", 0.5, 0.5, 0.1802], ["C", 0.6667, 0.8333, 0.1802], ["C", 0.5, 1.0, 0.1802], ["C", 0.6667, 0.3333, 0.1802], ["C", 0.8333, 0.6667, 0.1802], ["C", 0.8333, 0.1667, 0.1802], ["Si", 1.0, 0.5, 0.2219], ["Si", 0.1667, 0.8333, 0.2219], ["Si", 0.0, 0.0, 0.2219], ["Si", 0.1667, 0.3333, 0.2219], ["Si", 0.3333, 0.6667, 0.2219], ["Si", 0.3333, 0.1667, 0.2219], ["Si", 0.5, 0.5, 0.2219], ["Si", 0.6667, 0.8333, 0.2219], ["Si", 0.5, 1.0, 0.2219], ["Si", 0.6667, 0.3333, 0.2219], ["Si", 0.8333, 0.6667, 0.2219], ["Si", 0.8333, 0.1667, 0.2219], ["C", 0.1667, 0.6667, 0.2358], ["C", 0.3333, 0.0, 0.2358], ["C", 0.1667, 0.1667, 0.2358], ["C", 0.3333, 0.5, 0.2358], ["C", 0.5, 0.8333, 0.2358], ["C", 0.5, 0.3333, 0.2358], ["C", 0.6667, 0.6667, 0.2358], ["C", 0.8333, 0.0, 0.2358], ["C", 0.6667, 0.1667, 0.2358], ["C", 0.8333, 0.5, 0.2358], ["C", 0.0, 0.8333, 0.2358], ["C", 0.0, 0.3333, 0.2358], ["H", 0.1667, 0.6667, 0.2594], ["H", 0.3333, 0.0, 0.2594], ["H", 0.1667, 0.1667, 0.2594], ["H", 0.3333, 0.5, 0.2594], ["H", 0.5, 0.8333, 0.2594], ["H", 0.5, 0.3333, 0.2594], ["H", 0.6667, 0.6667, 0.2594], ["H", 0.8333, 0.0, 0.2594], ["H", 0.6667, 0.1667, 0.2594], ["H", 0.8333, 0.5, 0.2594], ["H", 0.0, 0.8333, 0.2594], ["H", 0.0, 0.3333, 0.2594], ["O", 0.199, 0.5394, 0.9093], ["O", 0.5831, 0.8421, 0.8583], ["O", 0.0748, 0.8781, 0.8546], ["In", 0.4919, 0.7491, 0.785], ["Ta", 0.3303, 0.8702, 0.6643], ["Ta", 0.2572, 0.7286, 0.7322], ["O", 0.4068, 0.8033, 0.696], ["O", 0.567, 0.9866, 0.8068], ["In", 0.3362, 0.4831, 0.9353], ["In", 0.6931, 0.6883, 0.9389], ["Ta", 0.7722, 0.7913, 0.6681], ["O", 0.5091, 0.5525, 0.7786], ["O", 0.3793, 0.8508, 0.9096], ["O", 0.8507, 0.8072, 0.9075], ["O", 0.5078, 0.5106, 0.6409], ["O", 0.0324, 0.9473, 0.7939], ["O", 0.5106, 0.691, 0.9156], ["O", 0.3259, 0.7036, 0.6403], ["O", 0.6435, 0.0775, 0.6965], ["Ta", 0.8894, 0.9813, 0.768], ["Ta", 0.584, 0.1775, 0.8215], ["O", 0.7567, 0.6565, 0.8484], ["O", 0.8214, 0.9772, 0.6855], ["In", 0.2374, 0.0693, 0.72], ["In", 0.0678, 0.2999, 0.796], ["Ta", 0.9959, 0.1403, 0.6667], ["O", 0.8458, 0.1711, 0.6409], ["O", 0.6615, 0.8379, 0.964], ["O", 0.7409, 0.9672, 0.7438], ["O", 0.8252, 0.1886, 0.9639], ["O", 0.2377, 0.0462, 0.9079], ["O", 0.2588, 0.1547, 0.8568], ["Ta", 0.4015, 0.2131, 0.8898], ["Ta", 0.5113, 0.8671, 0.937], ["Ta", 0.7132, 0.2238, 0.9339], ["O", 0.1489, 0.3011, 0.6412], ["O", 0.5381, 0.3532, 0.8056], ["O", 0.3685, 0.0594, 0.8131], ["Ta", 0.9742, 0.64, 0.6694], ["In", 0.3803, 0.7103, 0.8773], ["O", 0.3583, 0.6878, 0.9637], ["O", 0.838, 0.6647, 0.964], ["O", 0.1838, 0.831, 0.9672], ["O", 0.1547, 0.8259, 0.64], ["O", 0.3741, 0.2181, 0.7506], ["O", 0.1932, 0.8796, 0.7441], ["O", 0.0477, 0.1273, 0.7461], ["O", 0.8793, 0.9799, 0.8531], ["O", 0.5443, 0.2046, 0.9143], ["Ta", 0.1898, 0.0268, 0.8254], ["O", 0.0259, 0.5198, 0.9646], ["O", 0.2189, 0.2194, 0.8057], ["O", 0.1196, 0.1036, 0.6881], ["O", 0.5078, 0.0001, 0.9657], ["O", 0.4728, 0.8266, 0.7437], ["O", 0.8669, 0.3895, 0.9137], ["Ta", 0.0189, 0.7695, 0.77], ["O", 0.721, 0.1517, 0.8466], ["O", 0.9741, 0.334, 0.7551], ["O", 0.8303, 0.669, 0.6395], ["O", 0.2942, 0.1123, 0.9638], ["O", 0.7213, 0.3591, 0.7375], ["O", 0.5128, 0.5135, 0.9626], ["O", 0.3977, 0.3726, 0.9029], ["Ta", 0.7127, 0.9807, 0.8333], ["O", 0.6684, 0.8223, 0.6374], ["O", 0.6223, 0.7298, 0.6957], ["O", 0.1779, 0.3396, 0.9628], ["Ta", 0.1441, 0.946, 0.9422], ["O", 0.8859, 0.8124, 0.751], ["O", 0.3675, 0.6499, 0.8236], ["O", 0.5324, 0.236, 0.8569], ["O", 0.4867, 0.9953, 0.6393], ["O", 0.8517, 0.5915, 0.7862], ["Ta", 0.1344, 0.3413, 0.727], ["O", 0.2937, 0.3557, 0.7059], ["O", 0.192, 0.6839, 0.858], ["O", 0.9871, 0.2714, 0.6952], ["O", 0.7404, 0.295, 0.7962], ["O", 0.6635, 0.325, 0.6408], ["O", 0.2033, 0.5404, 0.7213], ["O", 0.0616, 0.7364, 0.9183], ["Ta", 0.8542, 0.4189, 0.7642], ["O", 0.8865, 0.1011, 0.8005], ["O", 0.3294, 0.1695, 0.6399], ["O", 0.9664, 0.9817, 0.6389], ["In", 0.7573, 0.2652, 0.6727], ["O", 0.2418, 0.3929, 0.7652], ["O", 0.027, 0.6155, 0.7482], ["Ta", 0.616, 0.904, 0.7102], ["In", 0.6791, 0.5958, 0.8069], ["O", 0.2679, 0.6878, 0.7742], ["O", 0.8604, 0.4743, 0.6889], ["Ta", 0.1898, 0.6507, 0.8181], ["O", 0.6734, 0.3236, 0.9643], ["O", 0.7101, 0.8294, 0.7997], ["O", 0.041, 0.4615, 0.8129], ["O", 0.0083, 0.9794, 0.9626], ["O", 0.9967, 0.5234, 0.6387], ["O", 0.9151, 0.7668, 0.6885], ["O", 0.6695, 0.0346, 0.9192], ["In", 0.3549, 0.3404, 0.6639], ["Ta", 0.0455, 0.559, 0.9248], ["O", 0.134, 0.7919, 0.8056], ["Ta", 0.3857, 0.3368, 0.7805], ["Ta", 0.8883, 0.8228, 0.8678], ["O", 0.3387, 0.0144, 0.6888], ["O", 0.1498, 0.7207, 0.6917]]}, "definitions": "The barrier for holes is the channel's valence edge less the insulator's, and that for electrons is the insulator's conduction edge less the channel's. By our own rule, the glass's valence edge passes over one filled level for every 20 anions, which in oxides usually puts it 0.2 to 0.7 eV under the highest, and with nitrogen can put it further. Its conduction edge passes over up to as many empty levels that are spread over fewer than ten atoms.", "run_times": ["r²SCAN and HSE06 on the channel's crystal (8 atoms): 8 s on 16 vCPUs (Intel Xeon).", "melt, quench and vibrations of the glass with PET-MAD, 6 runs (96 atoms): 2,368 to 2,606 s each on 4 vCPUs (AMD EPYC).", "r²SCAN relaxation of the glass in the DFT code, 6 runs (96 atoms): 243 to 528 s each on 16 vCPUs (AMD EPYC).", "levels of the glass in the DFT code, once with HSE06 and twice with dielectric-dependent PBE0, 6 runs (96 atoms): 219 to 619 s each on 16 vCPUs (AMD EPYC, Intel Xeon).", "melt and quench of the insulator on the channel with PET-MAD, 10 runs (276 atoms): 1,402 to 4,971 s each on 16 vCPUs (AMD EPYC, Intel Xeon).", "r²SCAN relaxation of the stack in the DFT code, 10 runs (372 atoms): 168 to 1,017 s each on 16 vCPUs (AMD EPYC, Intel Xeon)."]}